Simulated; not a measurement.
{"formula": "HfPdAgIn", "space_group": "F-43m", "property": "orbital make-up of the electronic states", "method": {"name": "r²SCAN, with Löwdin's projections of the states", "program": "our DFT code", "known_error": "In our tests on 61 crystals, our DFT code and VASP agreed within 0.05 eV on a centre and 1 point on a share nine times in ten, but another choice of orbitals often changes a share by 10 to 60% of itself, and typically moves a centre by 0.1 eV, or by 0.3 for an early metal's d and 0.7 for a metal's p."}, "notes": ["Our DFT code projects the states on free atoms' orbitals, made orthogonal by Löwdin's method, and our own script averages over energy, so counts and shares are approximate.", "A shell's centre is the mean energy of the middle 80% of its filled states, over all its element's atoms, and its marks are the means around their 10% and 90% points. Its count includes its share of the bonds, so a formally empty shell has one too.", "Energies are from the Fermi level, and states are counted down to −12 eV, or −17 for Hf 5d, In 5s and In 5p. A shell may have gaps between its marks, so its centre is a mean and needn't be a level. Weight in a distant band can pull a mark far out, and the centre too.", "Densities of states are of both spins, and are converged to about 5%, except beside narrow peaks and in dips. Those at the Fermi level are averaged over about 0.1 eV, so beside a steep edge they take in its tail.", "The rest of the states lies in shells that aren't named, such as most elements' outer s, or in no orbital, as between the atoms. Most metals' empty p shells aren't projected on, so their neighbours' counts and shares take in part of that weight.", "These states are calculated without spin–orbit coupling, which would split Hf 5d and In 5p."], "structure": {"cell": {"a": 6.625}, "sites": [["Hf", "4a", 0, 0, 0], ["Pd", "4c", 0.25, 0.25, 0.25], ["Ag", "4d", 0.75, 0.75, 0.75], ["In", "4b", 0.5, 0.5, 0.5]], "relaxed_in": "r²SCAN", "starting_structure": "a calculated one from the Alexandria database"}, "values": {"filled_shells": {"Hf 5d": {"electrons_per_atom": 3.0, "centre_eV": -2.53, "lower_mark_eV": -6.3, "upper_mark_eV": -0.3}, "Pd 4d": {"electrons_per_atom": 9.2, "centre_eV": -3.51, "lower_mark_eV": -4.7, "upper_mark_eV": -2.2}, "Ag 4d": {"electrons_per_atom": 9.7, "centre_eV": -5.76, "lower_mark_eV": -6.4, "upper_mark_eV": -4.4}, "In 5s": {"electrons_per_atom": 1.1, "centre_eV": -6.58, "lower_mark_eV": -8.4, "upper_mark_eV": -2.3}, "In 5p": {"electrons_per_atom": 2.6, "centre_eV": -3.12, "lower_mark_eV": -6.3, "upper_mark_eV": -0.6}}, "states_at_the_fermi_level_per_eV_per_atom": 0.36, "mean_states_per_eV_per_atom_in_ranges_from_the_fermi_level": {"−1.5 to 0 eV": 0.53, "−0.3 to 0 eV": 0.46, "0 to 0.3 eV": 0.28, "0 to 1.5 eV": 0.31}, "shares_at_the_fermi_level_percent": {"Hf 5d": 57, "In 5p": 17, "Pd 4d": 12, "Ag 4d": 5, "In 5s": 1, "the rest": 9}, "states_at_the_fermi_level_per_eV_per_atom_of_its_element": {"Hf 5d": 0.82, "Pd 4d": 0.17, "Ag 4d": 0.074, "In 5s": 0.016, "In 5p": 0.24}}, "ground_state": {"method": "r²SCAN", "program": "our DFT code", "energy_above_hull_meV_per_atom": 49, "magnetic_order": "none"}, "notes_on_the_results": {"notes": ["Within 1.5 eV of the Fermi level the density of states, per eV and atom and averaged over about 0.1 eV, is highest (0.62) at −1.35 eV. It stays above half of that from −2.08 to +0.08 eV, which reaches beyond those 1.5 eV. Within 1.5 eV of the Fermi level it is lowest (0.21) at +0.45 eV."]}, "run_times": {"this_property": ["Our DFT code, r²SCAN single point with density of states (4 atoms, 9×9×9 k-mesh, 17×17×17 k-mesh for the density of states): 24 s on 4 vCPUs (AMD EPYC)."]}}